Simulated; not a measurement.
{"formula": "CdCrO4", "space_group": "Cmcm", "property": "orbital make-up of the electronic states", "method": {"name": "r²SCAN, with Löwdin's projections of the states", "program": "our DFT code", "known_error": "In our tests on 61 crystals, our DFT code and VASP agreed within 0.05 eV on a centre and 1 point on a share nine times in ten, but another choice of orbitals often changes a share by 10 to 60% of itself, and typically moves a centre by 0.1 eV, or by 0.3 for an early metal's d and 0.7 for a metal's p."}, "notes": ["Our DFT code projects the states on free atoms' orbitals, made orthogonal by Löwdin's method, and our own script averages over energy, so counts and shares are approximate.", "A shell's centre is the mean energy of the middle 80% of its filled states, over all its element's atoms, and its marks are the means around their 10% and 90% points. Its count includes its share of the bonds, so a formally empty shell has one too.", "What a shell has below the lowest energy that is counted, as in the 2s bands of N, O and F, is left out, so its count can be short.", "In our tests against measurement (in arXiv:1505.05245 and arXiv:2007.11150), r²SCAN put the d states of Zn and Cd 1.6 to 3.2 eV too high.", "Energies are from the valence-band top, and states are counted down to −12 eV, or −17 for Cd 4d. A shell may have gaps between its marks, so its centre is a mean and needn't be a level. Weight in a distant band can pull a mark far out, and the centre too.", "The shares of the highest filled and the lowest empty state are means over any states that are degenerate with them. Those within 0.3 eV can differ, since a flatter band nearby can outweigh that state.", "The rest of the states lies in shells that aren't named, such as most elements' outer s, or in no orbital, as between the atoms. Most metals' empty p shells aren't projected on, so their neighbours' counts and shares take in part of that weight.", "The remaining notes are on the crystal's structure and ground state.", "The gap in r²SCAN is typically 20 to 30% too narrow, by our tests."], "values": {"filled_shells": {"Cd 4d": {"electrons_per_atom": 9.9, "centre_eV": -6.21, "lower_mark_eV": -6.6, "upper_mark_eV": -4.2}, "Cr 3d": {"electrons_per_atom": 3.9, "centre_eV": -3.8, "lower_mark_eV": -5.2, "upper_mark_eV": -2.7}, "O 2p": {"electrons_per_atom": 4.8, "centre_eV": -2.37, "lower_mark_eV": -4.9, "upper_mark_eV": -0.6}}, "shares_within_0.3_eV_of_the_valence_band_top_percent": {"O 2p": 91, "Cd 4d": 8, "Cr 3d": 1, "the rest": 1}, "shares_within_0.3_eV_of_the_conduction_band_bottom_percent": {"Cr 3d": 53, "O 2p": 34, "the rest": 13}, "shares_of_the_highest_filled_state_percent": {"O 2p": 92, "Cd 4d": 7, "the rest": 1}, "shares_of_the_lowest_empty_state_percent": {"Cr 3d": 56, "O 2p": 34, "the rest": 10}}, "structure": {"cell": {"a": 5.678, "b": 8.697, "c": 6.963}, "sites": [["Cd", "4a", 0, 0, 0], ["Cr", "4c", 0, 0.361, 0.25], ["O", "8f", 0, 0.2555, 0.0596], ["O", "8g", 0.2424, 0.4709, 0.25]], "relaxed_in": "r²SCAN", "starting_structure": "a calculated one from the Materials Project"}, "ground_state": {"method": "r²SCAN", "program": "our DFT code", "energy_above_hull_meV_per_atom": 0, "magnetic_order": "none"}, "run_times": {"this_property": ["Our DFT code, r²SCAN single point with density of states (12 atoms, 144 k-points, 1,152-point k-mesh for the density of states): 15 s on 16 vCPUs (AMD EPYC)."]}}